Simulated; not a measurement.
{"material": "amorphous Zr₇₂Hf₁₆Si₁₂ oxide", "family": "amorphous high-κ oxides", "design": {"base": "Zr", "second": "Si", "second_percent": 12, "third": "Hf", "third_percent": 16, "fourth": null, "fourth_percent": 0, "nitrogen": 0}, "nominal_atomic_percent": {"Hf": 5.33, "O": 66.67, "Si": 4.0, "Zr": 24.0}, "method": "One cell of this glass, which learned potentials quenched from the melt and DFT then relaxed. One cell's values scatter about the glass's. Springs kept the hot anions from pairing. So fast a quench leaves more disorder than a real glass has, and the composition may really crystallise or unmix. VASP then calculated the cells in r²SCAN+rVV10 at one k-point, without spin. A cell counts as relaxed if no force is over 0.15 eV/Å. A learned potential proposes how the ions follow a strain or a field, and directions in which it slides are pinned. That can leave one cell's modulus a fifth too high. The moduli are Voigt's averages, an upper bound. Neighbours are counted within 1.32 times the cation's usual distance to its three nearest anions, and their means are over the cations. The mean bond length averages each kind of bond's median. The formation energy is from the elements' crystals and molecules, whose runs had their own cutoff and k-meshes, with no correction. The electrons' responses are plain r²SCAN's. The spectrum is of independent electrons on a finer mesh, with the empty bands raised by HSE06's shift. Tauc's line is fitted where α is 30,000 to 200,000 per cm, and no gap is given where it ends well below the cells' lowest transitions. The index is at 633 nm, from ε∞ in a finite field, with that spectrum's dispersion.", "check_against_measurements": {"summary": "Against measurements on dense films and bulk glasses of oxides and oxynitrides, this method's mean error, and its root-mean-square error in a change, were: density 1% low and 5% (45 cases); Young's modulus 18% low and 21% (29 cases); index 1% high and 3% (34 cases); dielectric constant κ 3% low and 37% (76 cases); Tauc gap 13% low and 23% (31 cases, and 1 with no value). Over amorphous materials of all sorts, they were 1% high and 2% for 50 bond lengths, and 1% high and 13% for 53 coordination numbers. No formation energy or thermal conductivity was compared.", "properties": {"density": {"bar": "met", "least_change_taken_as_resolved": "12%"}, "Young's modulus": {"bar": "missed, with an error in a change of 21% (23% among films), against a bar of 11% and 64% for predicting no change", "least_change_taken_as_resolved": "26%"}, "refractive index": {"bar": "missed, with an error in a change of 4.1% among films, against a bar of 3.5% and 19% for predicting no change", "least_change_taken_as_resolved": "7%"}, "dielectric constant κ": {"bar": "missed, with an error in a change of 37% (45% among films), against a bar of 15% and 90% for predicting no change", "least_change_taken_as_resolved": "57%"}, "Tauc gap": {"bar": "missed, with an error in a change of 23%, against a bar of 9% and 39% for predicting no change", "least_change_taken_as_resolved": "26%"}, "mean bond length": {"bar": "missed, with an error in a change of 2.7% among films, against a bar of 2% and 22% for predicting no change", "least_change_taken_as_resolved": "4%"}, "mean coordination number": {"bar": "missed, with an error in a change of 13% (15% among films), against a bar of 10% and 69% for predicting no change", "least_change_taken_as_resolved": "17%"}}}, "known_limit": "In the comparison with measurements, five of nine films with much La or Zr had a calculated κ of 1.6 to 1.8 times the measured one, though two of LaLuO₃ had a third too little. So a rise in κ that comes from adding either may not be real.", "atoms_in_the_cell": {"Hf": 5, "O": 66, "Si": 4, "Zr": 24}, "density_g_per_cm3": 5.777, "youngs_modulus_gpa": 143.461, "mean_coordination": 6.212, "mean_bond_length_angstrom": 2.099, "formation_energy_ev_per_atom": -3.582, "static_dielectric_constant": 19.092, "refractive_index": 2.109, "tauc_gap_ev": 5.161, "bulk_modulus_gpa": 127.838, "shear_modulus_gpa": 54.632, "electronic_dielectric_constant": 4.306, "hse06_gap_between_levels_at_gamma_ev": 5.241, "failures": [], "structure_from_the_learned_potential": {"cubic_cell_side_angstrom": 10.716, "positions_angstrom": {"Hf": [[10.238, 9.377, 6.582], [6.409, 8.549, 3.911], [3.672, 1.089, 8.22], [7.428, 3.442, 8.316], [6.959, 6.669, 6.8]], "O": [[3.391, 7.91, 6.544], [10.441, 0.763, 6.161], [0.595, 5.325, 7.459], [0.652, 8.163, 7.75], [1.57, 9.846, 5.854], [2.164, 4.462, 0.829], [5.854, 8.623, 1.99], [7.489, 6.87, 4.673], [2.846, 6.596, 2.059], [2.506, 6.024, 9.211], [6.625, 4.492, 6.764], [8.239, 10.575, 5.399], [7.21, 1.695, 7.011], [5.779, 4.169, 9.421], [2.032, 1.593, 7.048], [4.612, 6.762, 0.022], [8.831, 7.847, 7.099], [0.4, 9.806, 0.891], [7.066, 1.726, 10.035], [4.498, 9.215, 10.352], [4.948, 4.981, 3.764], [7.998, 6.85, 0.379], [5.935, 10.524, 4.194], [8.801, 0.081, 1.574], [9.358, 2.929, 7.608], [8.229, 3.682, 4.711], [7.074, 2.635, 2.031], [5.027, 6.136, 6.014], [9.328, 1.707, 3.694], [5.428, 0.793, 1.245], [2.658, 6.175, 4.703], [5.49, 0.027, 8.372], [10.168, 1.84, 10.081], [10.1, 8.682, 4.667], [2.844, 9.561, 8.284], [10.342, 10.464, 8.411], [2.265, 8.088, 10.544], [10.432, 6.859, 1.8], [2.934, 3.451, 4.744], [7.688, 9.44, 10.201], [5.745, 7.118, 8.461], [0.307, 2.98, 5.231], [10.632, 5.53, 10.1], [4.64, 2.428, 7.161], [1.853, 0.823, 9.542], [1.594, 3.416, 9.039], [4.037, 10.56, 6.304], [8.343, 8.641, 2.823], [8.569, 5.24, 2.751], [1.156, 4.486, 3.281], [1.598, 1.393, 1.563], [6.324, 8.689, 6.146], [4.04, 2.963, 1.85], [8.159, 3.942, 10.32], [0.638, 10.693, 3.427], [5.692, 2.655, 4.447], [6.112, 4.86, 1.269], [4.468, 7.936, 4.039], [10.287, 5.614, 4.88], [8.075, 5.719, 8.393], [3.161, 0.924, 3.921], [10.212, 8.086, 9.956], [9.924, 3.396, 1.54], [2.917, 4.607, 7.022], [4.09, 2.084, 9.983], [2.785, 9.74, 2.038]], "Si": [[3.918, 7.015, 5.244], [2.903, 9.452, 6.629], [1.405, 10.561, 1.98], [1.939, 4.82, 8.299]], "Zr": [[3.88, 7.701, 9.07], [3.99, 8.241, 1.522], [9.989, 6.71, 8.393], [2.319, 2.538, 0.169], [0.235, 1.735, 8.247], [1.436, 6.383, 0.565], [6.736, 4.208, 3.286], [9.192, 5.206, 0.739], [6.177, 10.665, 6.352], [9.315, 10.426, 3.585], [8.758, 1.93, 0.669], [8.788, 1.986, 5.776], [1.395, 4.773, 5.466], [8.992, 8.761, 0.741], [6.367, 5.97, 10.196], [9.397, 6.976, 3.778], [6.056, 10.495, 10.325], [1.028, 9.527, 9.559], [4.7, 3.934, 5.889], [3.122, 4.639, 2.818], [1.626, 1.285, 5.099], [4.897, 1.282, 3.168], [5.693, 2.969, 0.445], [9.967, 3.736, 3.536]]}}, "structure_relaxed_by_dft": {"cubic_cell_side_angstrom": 10.69, "positions_angstrom": {"Hf": [[10.216, 9.353, 6.572], [6.403, 8.53, 3.886], [3.66, 1.078, 8.219], [7.398, 3.415, 8.292], [6.941, 6.652, 6.772]], "O": [[3.378, 7.887, 6.511], [10.417, 0.763, 6.15], [0.592, 5.306, 7.448], [0.651, 8.136, 7.737], [1.557, 9.826, 5.84], [2.151, 4.467, 0.833], [5.866, 8.633, 1.958], [7.448, 6.826, 4.642], [2.83, 6.594, 2.054], [2.496, 6.016, 9.202], [6.614, 4.473, 6.739], [8.22, 10.554, 5.387], [7.2, 1.688, 7.004], [5.758, 4.163, 9.388], [2.035, 1.584, 7.043], [4.604, 6.755, 0.022], [8.815, 7.814, 7.059], [0.395, 9.788, 0.906], [7.05, 1.717, 10.005], [4.486, 9.204, 10.32], [4.922, 4.977, 3.753], [7.977, 6.835, 0.389], [5.931, 10.499, 4.176], [8.74, 0.062, 1.574], [9.334, 2.931, 7.595], [8.205, 3.672, 4.708], [7.05, 2.631, 2.039], [5.015, 6.119, 5.995], [9.31, 1.705, 3.666], [5.418, 0.792, 1.232], [2.648, 6.147, 4.681], [5.479, 0.015, 8.35], [10.131, 1.806, 10.059], [10.081, 8.662, 4.656], [2.838, 9.548, 8.256], [10.323, 10.432, 8.39], [2.271, 8.085, 10.525], [10.397, 6.848, 1.801], [2.906, 3.425, 4.734], [7.686, 9.391, 10.128], [5.732, 7.1, 8.429], [0.291, 2.968, 5.232], [10.602, 5.504, 10.07], [4.651, 2.405, 7.153], [1.857, 0.819, 9.54], [1.59, 3.404, 9.029], [4.032, 10.536, 6.276], [8.322, 8.606, 2.829], [8.557, 5.224, 2.745], [1.135, 4.482, 3.276], [1.569, 1.413, 1.578], [6.312, 8.659, 6.121], [4.018, 2.956, 1.832], [8.121, 3.926, 10.295], [0.645, 10.669, 3.439], [5.674, 2.662, 4.432], [6.096, 4.858, 1.264], [4.465, 7.91, 4.004], [10.255, 5.598, 4.89], [8.043, 5.71, 8.383], [3.166, 0.912, 3.904], [10.208, 8.052, 9.949], [9.907, 3.386, 1.526], [2.916, 4.588, 7.014], [4.086, 2.09, 9.955], [2.791, 9.738, 2.029]], "Si": [[3.909, 6.99, 5.212], [2.898, 9.43, 6.6], [1.402, 10.549, 1.989], [1.937, 4.809, 8.29]], "Zr": [[3.876, 7.691, 9.04], [3.986, 8.229, 1.52], [9.962, 6.686, 8.373], [2.317, 2.545, 0.187], [0.232, 1.734, 8.226], [1.419, 6.39, 0.561], [6.717, 4.225, 3.282], [9.168, 5.179, 0.736], [6.163, 10.645, 6.337], [9.297, 10.399, 3.58], [8.732, 1.919, 0.683], [8.773, 1.989, 5.76], [1.378, 4.755, 5.464], [8.961, 8.724, 0.739], [6.36, 5.96, 10.158], [9.379, 6.957, 3.769], [6.061, 10.46, 10.298], [1.03, 9.512, 9.549], [4.691, 3.916, 5.889], [3.099, 4.639, 2.81], [1.641, 1.284, 5.081], [4.902, 1.281, 3.146], [5.675, 2.967, 0.435], [9.94, 3.719, 3.528]]}}, "run_times": ["melt and quench on the learned potential PET-MAD-S 1.6 (with VASP's single points, to correct its pressure), 6 runs (99 to 102 atoms): 5,384 to 5,992 s each on 4 vCPUs (AMD EPYC).", "r²SCAN+rVV10 relaxation in VASP, 6 runs (99 to 102 atoms): 344 to 964 s each on 16 vCPUs (AMD EPYC, Intel Xeon).", "r²SCAN response to a field in VASP, 4 runs (99 to 102 atoms): 874 to 1,886 s each on 16 vCPUs (AMD EPYC, Intel Xeon).", "r²SCAN+rVV10 force constants in VASP, 4 runs (99 to 102 atoms): 529 to 761 s each on 16 vCPUs (AMD EPYC, Intel Xeon).", "r²SCAN+rVV10 elastic constants in VASP, 6 runs (99 to 102 atoms): 778 to 1,327 s each on 16 vCPUs (AMD EPYC).", "HSE06 levels in VASP, 4 runs (99 to 102 atoms): 212 to 363 s each on 16 vCPUs (AMD EPYC).", "r²SCAN optical spectrum in VASP, 4 runs (99 to 102 atoms): 678 to 920 s each on 16 vCPUs (AMD EPYC, Intel Xeon)."]}